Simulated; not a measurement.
{"formula": "Na6PuO6", "space_group": "R-3", "property": "magnetic ordering temperature, exchange couplings and magnons", "method": {"name": "r²SCAN+U (U = 1 eV on Pu) fit to collinear orders' energies, with a classical Monte Carlo", "program": "The DFT code and UppASD 6.0.2", "known_error": "Our tests had too few crystals with such spins to give its error."}, "notes": ["These values belong to the calculated collinear order, which may well not be the real one, and another order would have others.", "The couplings are from the energies of collinear orders, with the relaxed crystal held. 6 runs were made, in cells of up to 26 atoms. The k-meshes have 32 points.", "The Curie–Weiss temperature is much rougher than an ordering temperature, and can have the wrong sign where couplings compete.", "With the same couplings, quantum spins S would have mean-field and Curie–Weiss temperatures (S + 1)/S times as large as these classical ones.", "With a U the couplings and magnons may still be too strong. Classical spins order too low, which can hide that in the temperature.", "The remaining notes are on the crystal's structure and ground state.", "With spin–orbit coupling a gap in r²SCAN+U is usually too narrow, so it needn't be nearer the real one than the gap without.", "r²SCAN+U can choose the wrong magnetic order, or give one to a crystal that really has none."], "caution": "Some of these results are doubtful; see the notes after them.", "structure": {"cell": {"a": 9.028, "c": 7.625}, "sites": [["Na", "18f", 0.0441, 0.261, 0.6695], ["Pu", "3a", 0, 0, 0], ["O", "18f", 0.0474, 0.207, 0.161]], "relaxed_in": "r²SCAN+U (U = 1 eV on Pu)", "starting_structure": "a guess, made by putting other elements into another crystal's structure, and relaxing or resizing it with learned potentials"}, "values": {"curie_temperature_K": null}, "ground_state": {"method": "r²SCAN+U", "program": "dft", "energy_above_hull_meV_per_atom": 8, "magnetic_order": "ferromagnetic", "kind_of_order_is_decided_in_this_method": false}, "notes_on_the_results": {"notes": ["Because of the f moments of Pu, none of the figures below is given as a value.", "They are fitted to E = −Σ J e·e over pairs of unit vectors, so a positive J favours parallel spins. There are 3 couplings, out to 7.6 Å, which take in those of longer bonds. They have as many terms as there are energies, so nothing tests the fit. The spins are Pu 2.0 μB, by the orders' net moments. Spin–orbit coupling is left out, and the functional describes the f moments of Pu badly, so what follows may be far from the truth. One of the orders lies 0.26 meV per spin below the calculated order.", "The chief couplings in meV, each with the first atom's number of such neighbours: Pu–Pu +0.06 (6 at 5.80 Å), −0.10 (6 at 7.28 Å), −0.01 (2 at 7.62 Å).", "All of one atom's couplings add up to: Pu −0.20 meV.", "Cooled in UppASD, the model ends in a spiral with a period of about 11 Å, 0.40 meV per spin below this order. In that state the Pu–Pu pairs at 5.80 Å that are parallel in this order have a mean cosine of +0.17, and the Pu–Pu pairs at 7.28 Å that are parallel in this order have a mean cosine of −0.94.", "In a classical Monte Carlo (UppASD) the cooled state orders at 1.6 K, against 2.3 K in mean field. That state isn't the collinear order that was calculated. The Curie–Weiss temperature is −0.76 K for these classical spins.", "The remaining notes are on the crystal's structure and ground state.", "The ground state's moments on plutonium are the spins alone, without the orbital moments that spin–orbit coupling brings. The real moments on plutonium, and their order, may be quite different, or they may vanish.", "The magnetic order is undecided, since the lowest states are too close to rank with confidence.", "The gap depends on the order: in r²SCAN+U and on the same k-points, another state, with opposed spins and no net moment, has a gap that is 0.07 eV wider."]}, "run_times": {"this_property": ["r²SCAN+U single point, 4 runs (26 atoms, 32 k-points, spin-polarised): 20 to 41 s each on 16 vCPUs (Intel Xeon), summing to 2.1 min.", "r²SCAN+U single point, 2 runs (26 atoms, 32 k-points, spin-polarised): 54 to 80 s each on 4 vCPUs (Intel Xeon).", "UppASD, classical Heisenberg Monte Carlo temperature scan with the model's ground state (1 spin and 7 couplings per cell, supercells of some thousands of spins): 34 s on 16 vCPUs (Intel Xeon).", "Together these used 52 vCPU-minutes."]}}